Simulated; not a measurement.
{"formula": "C12H8Cl3NO2S", "space_group": "P-1", "property": "orbital make-up of the electronic states", "method": {"name": "r²SCAN+rVV10, with Löwdin's projections of the states", "program": "our DFT code", "known_error": "In our tests on 61 crystals, our DFT code and VASP agreed within 0.05 eV on a centre and 1 point on a share nine times in ten, but another choice of orbitals often changes a share by 10 to 60% of itself, and typically moves a centre by 0.1 eV, or by 0.3 for an early metal's d and 0.7 for a metal's p."}, "notes": ["Our DFT code projects the states on free atoms' orbitals, made orthogonal by Löwdin's method, and our own script averages over energy, so counts and shares are approximate.", "A shell's centre is the mean energy of the middle 80% of its filled states, over all its element's atoms, and its marks are the means around their 10% and 90% points. Its count includes its share of the bonds, so a formally empty shell has one too.", "Energies are from the valence-band top, and states are counted down to −12 eV. A shell may have gaps between its marks, so its centre is a mean and needn't be a level. Weight in a distant band can pull a mark far out, and the centre too.", "The shares of the highest filled and the lowest empty state are means over any states that are degenerate with them. Those within 0.3 eV can differ, since a flatter band nearby can outweigh that state.", "The rest of the states lies in shells that aren't named, such as most elements' outer s, or in no orbital, as between the atoms.", "The remaining notes are on the crystal's structure and ground state.", "In a crystal of molecules, the gap in r²SCAN+rVV10 was typically 35 to 45% narrower than by G₀W₀ in our tests."], "caution": "Some of these results are doubtful; see the notes after them.", "structure": {"cell": {"a": 4.876, "b": 11.266, "c": 12.965, "alpha": 115.43, "beta": 88.96, "gamma": 96.38}, "sites": [["C", "2i", 0.0105, 0.1151, 0.2884], ["C", "2i", 0.0255, 0.2438, 0.7618], ["C", "2i", 0.0572, 0.2316, 0.6512], ["C", "2i", 0.0397, 0.8557, 0.8853], ["C", "2i", 0.081, 0.6972, 0.3912], ["C", "2i", 0.1223, 0.9183, 0.8162], ["C", "2i", 0.179, 0.2442, 0.1514], ["C", "2i", 0.1576, 0.6706, 0.1714], ["C", "2i", 0.2278, 0.2157, 0.3251], ["C", "2i", 0.2637, 0.6119, 0.3211], ["C", "2i", 0.309, 0.28, 0.2569], ["C", "2i", 0.3052, 0.5986, 0.2102], ["H", "2i", 0.0547, 0.9365, 0.66], ["H", "2i", 0.0523, 0.7078, 0.4776], ["H", "2i", 0.1396, 0.1899, 0.7946], ["H", "2i", 0.147, 0.8838, 0.9662], ["H", "2i", 0.2449, 0.2942, 0.0986], ["H", "2i", 0.3351, 0.2429, 0.4059], ["H", "2i", 0.3496, 0.5616, 0.4515], ["H", "2i", 0.4507, 0.536, 0.1557], ["O", "2i", 0.2777, 0.5902, 0.601], ["O", "2i", 0.2941, 0.5772, 0.7878], ["N", "2i", 0.4101, 0.5491, 0.3719], ["S", "2i", 0.4331, 0.5843, 0.6922], ["Cl", "2i", 0.2071, 0.6537, 0.0331], ["Cl", "2i", 0.2794, 0.1229, 0.5635], ["Cl", "2i", 0.3964, 0.043, 0.8627]], "relaxed_in": "r²SCAN+rVV10", "starting_structure": "a measured one from the Crystallography Open Database"}, "values": {"filled_shells": {"C 2p": {"electrons_per_atom": 2.7, "centre_eV": -5.01, "lower_mark_eV": -9.6, "upper_mark_eV": -1.0}, "H 1s": {"electrons_per_atom": 0.6, "centre_eV": -6.25, "lower_mark_eV": -10.1, "upper_mark_eV": -3.7}, "O 2p": {"electrons_per_atom": 4.8, "centre_eV": -3.95, "lower_mark_eV": -7.5, "upper_mark_eV": -2.4}, "N 2p": {"electrons_per_atom": 3.8, "centre_eV": -5.62, "lower_mark_eV": -10.5, "upper_mark_eV": -0.9}, "S 3p": {"electrons_per_atom": 1.5, "centre_eV": -7.81, "lower_mark_eV": -10.8, "upper_mark_eV": -4.6}, "Cl 3p": {"electrons_per_atom": 5.1, "centre_eV": -3.24, "lower_mark_eV": -6.5, "upper_mark_eV": -1.5}}, "shares_within_0.3_eV_of_the_valence_band_top_percent": {"C 2p": 68, "N 2p": 19, "Cl 3p": 9, "O 2p": 1, "the rest": 2}, "shares_within_0.3_eV_of_the_conduction_band_bottom_percent": {"C 2p": 79, "S 3p": 4, "Cl 3p": 3, "O 2p": 2, "N 2p": 2, "H 1s": 1, "the rest": 8}, "shares_of_the_highest_filled_state_percent": {"C 2p": 66, "N 2p": 19, "Cl 3p": 12, "O 2p": 1, "the rest": 2}, "shares_of_the_lowest_empty_state_percent": {"C 2p": 79, "S 3p": 5, "Cl 3p": 3, "N 2p": 2, "O 2p": 2, "H 1s": 1, "the rest": 9}}, "ground_state": {"method": "r²SCAN+rVV10", "program": "our DFT code", "energy_above_hull_meV_per_atom": 293, "magnetic_order": "none"}, "notes_on_the_results": {"notes": ["What a shell has below the lowest energy that is counted, as in the 2s bands of N, O and F, is left out, so its count can be short. That limit may run through a band here, so the marks and centres of H 1s, N 2p and S 3p may depend on it.", "The remaining notes are on the crystal's structure and ground state.", "Its volume ends 7% smaller than in the measured structure from which it began. The calculation leaves out thermal and zero-point expansion."]}, "run_times": {"this_property": ["Our DFT code, r²SCAN+rVV10 single point with density of states (54 atoms, 45 k-points, 360-point k-mesh for the density of states): 3.4 min on 16 vCPUs (Intel Xeon)."]}}